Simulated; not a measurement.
{"formula": "FeCH3PO3·H2O", "space_group": "P2_1", "property": "electronic permittivity and Born charges", "method": {"name": "HSE06 perturbation theory, with the ions held, on the structure from r²SCAN+rVV10, in its magnetic order and averaged over that order's domains", "program": "dft", "known_error": "In our tests of HSE06 on 15 magnetic insulators, beside four in which it gave no value or didn't finish, the electronic permittivity was typically 6% from the measured one, and no crystal's mean error was much over 10%, except in two compounds of Eu, whose values were 20 and 51% too high, but no tested crystal was molecular or hydrogen-bonded or was made of layers or chains."}, "notes": ["The indices and the reflectance, at normal incidence, hold well below the gap and above the vibrations, and the polarisability is by Clausius and Mossotti's relation. A single permittivity is a mean over directions, and the single index and the reflectance follow from the mean electronic permittivity. The principal indices are listed lowest first, and the birefringence is their spread.", "Tensors have x along a and y in the plane of a and b, and a Born tensor is that of the atom at its site's listed position, with a row for each direction of the field. An element's sites are numbered in the structure's order.", "The structure's stability wasn't tested in HSE06.", "The remaining notes are on the crystal's structure and ground state.", "Without a U, the gap in r²SCAN+rVV10 of a compound with moments on an open d shell can be several times too narrow.", "r²SCAN+rVV10 can choose the wrong magnetic order, or give one to a crystal that really has none."], "caution": "Some of these results are doubtful; see the notes after them.", "structure": {"cell": {"a": 5.662, "b": 4.751, "c": 8.596, "beta": 90.47}, "sites": [["Fe", "2a", 0.2458, 0, 0.4737], ["H", "2a", 0.0804, 0.4263, 0.9465], ["H", "2a", 0.0866, 0.3939, 0.2861], ["H", "2a", 0.2536, 0.1203, 0.9115], ["H", "2a", 0.3571, 0.4511, 0.2976], ["H", "2a", 0.3925, 0.444, 0.9623], ["C", "2a", 0.2458, 0.3485, 0.8986], ["P", "2a", 0.2614, 0.4364, 0.697], ["O", "2a", 0.0533, 0.287, 0.6106], ["O", "2a", 0.2401, 0.3025, 0.2835], ["O", "2a", 0.2543, 0.7526, 0.6782], ["O", "2a", 0.4868, 0.2978, 0.6288]], "relaxed_in": "r²SCAN+rVV10", "starting_structure": "a calculated one from the Materials Project"}, "values": {"electronic_permittivity": 2.51, "refractive_index": 1.58, "principal_refractive_indices": [1.562, 1.589, 1.604], "birefringence": 0.042, "reflectance_below_the_gap": 0.051, "electronic_polarisability_Å3_per_formula_unit": 9.25, "electronic_permittivity_tensor": [[2.52, 0, -0.01], [0, 2.57, 0], [-0.01, 0, 2.44]], "born_charges_e": [{"site": "Fe", "mean": 2.18, "tensor": [[2.36, -0.14, -0.13], [-0.14, 2.35, 0.02], [-0.14, 0.14, 1.83]]}, {"site": "H1", "mean": 0.05, "tensor": [[-0.01, 0.03, 0.08], [0.03, 0.1, -0.02], [0.05, 0, 0.07]]}, {"site": "H2", "mean": 0.53, "tensor": [[0.73, -0.02, -0.06], [0.04, 0.47, 0.05], [-0.04, 0.02, 0.39]]}, {"site": "H3", "mean": 0.06, "tensor": [[0.12, 0, 0], [0, -0.04, 0.12], [0, 0.08, 0.11]]}, {"site": "H4", "mean": 0.55, "tensor": [[0.63, 0.23, 0.07], [0.2, 0.65, 0.1], [0.04, 0.05, 0.36]]}, {"site": "H5", "mean": 0.06, "tensor": [[0.03, -0.04, -0.08], [-0.03, 0.09, -0.04], [-0.05, -0.02, 0.05]]}, {"site": "C", "mean": -0.44, "tensor": [[-0.3, 0, 0.02], [-0.01, -0.34, 0.06], [0.02, 0.1, -0.67]]}, {"site": "P", "mean": 3.11, "tensor": [[3.13, -0.1, -0.01], [0.02, 3.37, 0.24], [-0.01, 0.07, 2.84]]}, {"site": "O1", "mean": -1.72, "tensor": [[-2.06, -0.07, -0.46], [-0.05, -1.68, -0.36], [-0.39, -0.26, -1.43]]}, {"site": "O2", "mean": -0.99, "tensor": [[-1.08, -0.05, -0.02], [-0.1, -0.93, 0.18], [0.01, 0.16, -0.95]]}, {"site": "O3", "mean": -1.63, "tensor": [[-1.19, 0.13, 0.03], [0.09, -2.43, 0.45], [0.02, 0.39, -1.26]]}, {"site": "O4", "mean": -1.77, "tensor": [[-2.36, 0.16, 0.55], [0.11, -1.61, -0.19], [0.48, -0.14, -1.33]]}]}, "ground_state": {"method": "r²SCAN+rVV10", "program": "dft", "energy_above_hull_meV_per_atom": 44, "magnetic_order": "antiferromagnetic"}, "notes_on_the_results": {"notes": ["Light that passes straight through the layers has indices of 1.589 and 1.604, which differ by 0.015.", "Where the gap without exact exchange is narrow or closed, as it is here, HSE06's electronic permittivity can be far off.", "The remaining notes are on the crystal's structure and ground state.", "The crystal's relaxation began in space group Pc with 24 atoms in the primitive cell, and didn't keep that symmetry."]}, "run_times": {"this_property": ["HSE06 single point (24 atoms, 36 k-points, spin-polarised): 2.6 min on 16 vCPUs (Intel Xeon).", "HSE06 DFPT permittivity and Born charges with their ground state (24 atoms, 36 k-points, further k-points of its own for the field's response, spin-polarised): 9.3 min on 32 vCPUs (Intel Xeon).", "Together these used 5.7 vCPU-hours."]}}